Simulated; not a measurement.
{"fragment": "SiH2CH3", "formula": "SiCH5", "covered_by": "CH2CHCH2*, 7 in the cell, or 6.3 a nm²", "face": "CoSi₂(111)", "about": "Part of a network of reactions for the thermal atomic layer deposition of CoSi2 on itself. The slab was cut from the crystal at rev-vdW-DF2's lattice (a = 5.349 Å), and is 10.7 Å thick, with its lowest 50% of atoms held and Si outermost. In rev-vdW-DF2 it had the lowest surface energy of 18 endings of 9 low-index faces that aren't polar, each in its smallest cell, at chemical potentials midway between those of the film's equilibria with its two neighbouring solids. In rev-vdW-DF2's tests of this slab with Cl, CO and an adatom, a finer k-mesh than the energies' moved an energy of adsorption by up to 0.02 eV (1.6%), a wider cell (where the site was the same) by 0.01 eV (1.2%), and more held layers by 0.09 eV (7.5%), where the percentages are of those energies' mean size.", "method": "Plane-wave PAW DFT in our DFT code. rev-vdW-DF2 made the structures and vibrations, from starts that learned potentials proposed, and r²SCAN+rVV10, optB88-vdW and RPBE are single points on those structures. optB88-vdW is close kin to rev-vdW-DF2, so their agreement shows little. RPBE has no dispersion, so it binds large fragments too weakly, to the slab and to each other. A star marks what is adsorbed. Energies are electronic, with no zero-point energy unless they say so. PET-MAD ran with D3 dispersion. The slab is Co36Si72, with its lowest 54 atoms held, in a cell of 1.12 nm² by 30 Å, with a dipole correction. Its k-mesh is 2×2 shifted for structures and 3×3 shifted for energies, which are extrapolated from a Gaussian smearing of 0.2 eV. Each energy had a search for lower electronic states. rev-vdW-DF2's also tested for a magnet, and the other methods have spin only where it found one. In a bond or a structure the slab's atoms are marked (s) and the layer's (l), and z is from the slab's highest atom under the layer alone. Atoms count as bonded within 1.22 times the sum of their covalent radii plus 0.1 Å, and hollows of different stacking aren't told apart. Wavenumbers are with the slab held still, so by the reduced mass the stretch of a bond to one of its atoms is too low, by up to about half where that atom is much the lighter. The layer is held still too, so the stretch of a heavy atom's bond to one of its light atoms can be several times too low. The layer's copies are spectators, and whatever the equation names is added to them. Every structure has that same count, which stay whole on the slab but are arranged anew, and its energy is taken against the layer alone, as its own search arranged it, which needn't be the lowest way. What is added can squeeze the spectators into the rest of a small cell, which can cost more than on a wide face at this coverage. Only a metal atom that is added, bare or in a complex, may bond to spectators, and not if one of its ligands is their like. Any other bond to one counts as another species, and so as another step. Whether such a layer would form, or last at a process's temperature, isn't tested here.", "the_layer_alone_in_rev-vdW-DF2": {"copies_by_their_bonds": {"C to 1 Si": 5, "C to 1 Co; C to 1 Si (×2)": 2}, "it_rebuilds_the_face": "It moves atoms of the slab by up to about 0.9 Å."}, "known_errors": ["Against 9 binding energies of H, O and small molecules on Ru, Rh and Ir, derived from measurements, the mean absolute error was 0.33 eV (29% of the mean size) in rev-vdW-DF2, 0.49 (43%) in r²SCAN+rVV10, 0.33 (29%) in optB88-vdW and 0.29 (25%) in RPBE. In rev-vdW-DF2, all of them were too strong. RPBE's error is mostly that of NH₃ and two alkanes, which it binds too weakly or not at all. In rev-vdW-DF2, 7 differences between them of over 0.2 eV (0.61 on average) were 25% off, and 100% had the right sign. So rev-vdW-DF2 missed our pass mark (0.2 eV and 25%, with differences under 50% off and 85% right in sign). Trends between faces are barely tested. No measured case had a halogen, a precursor or a large ligand, or was on Mo or a compound.", "That check is of clean faces. Among spectators only two values were checked, water's binding among O on Ru and CO's barrier to burning among O on Rh (with 0.44 of a layer, against the measured 0.5), and the mean absolute error was 0.18 eV (20% of the mean size) in rev-vdW-DF2, 0.33 (37%) in r²SCAN+rVV10, 0.18 (21%) in optB88-vdW and 0.27 (30%) in RPBE. These are too few for a pass.", "A lower arrangement may exist. A fragment that is no step's reactant has seldom had such a start.", "Of 161 random states and tops on covered faces, a search twice as long from another seed found one lower by over 0.1 eV for 29 (18%), by 1.12 eV at most, and only a higher one for 25. It found one for 1 of the 2 that had none.", "In 14 random cases with no spin in the narrower cells, VASP's r²SCAN+rVV10 gave the saddles' heights over their two ends within 0.008 eV of this program's on average (1.0% of their mean size), and 0.04 eV at worst."], "search": "The learned potential PET-MAD relaxed 121 starts, and then 64 changes to the lowest. Some were set aside, as it bonded to a spectator (29 starts); two spectators came within bonding distance (19 starts); a spectator broke up (16 starts); a spectator rose out of contact with the slab (12 starts). Another learned potential relaxed the lowest again. DFT relaxed 4 of the proposed structures.", "reaction": "CH4(g) + SiH4(g) → SiH2CH3* + 1.5 H2(g)", "its_energy_eV": {"covered": {"rev-vdW-DF2": 0.73, "r²SCAN+rVV10": 0.8, "optB88-vdW": 0.48, "RPBE": 1.54, "range": "1.06 eV, 119% of their mean size (0.32 eV without RPBE)", "signs": "agree"}, "clean": {"rev-vdW-DF2": -0.63, "r²SCAN+rVV10": -0.75, "optB88-vdW": -0.58, "RPBE": 0.01}}, "rise_from_the_clean_face_eV": {"rev-vdW-DF2": 1.36, "r²SCAN+rVV10": 1.55, "optB88-vdW": 1.06, "RPBE": 1.53, "range": "0.49 eV, 36% of their mean size (0.49 eV without RPBE)", "signs": "agree"}, "in_rev-vdW-DF2": {"bonded": "Si to 1 Co and 1 Si; H to 1 Co", "bonded_on_the_clean_face": "Si to 1 Co and 1 Si", "bonds_to_the_slab_Å": {"Si5–Si(s)": [2.27], "Si5–Co(s)": [2.47], "H6–Co(s)": [1.61]}, "own_bonds_Å": {"C1–H2": 1.1, "C1–H3": 1.1, "C1–H4": 1.1, "C1–Si5": 1.89, "Si5–H6": 1.68, "Si5–H7": 1.48}, "bader_charge_e": -0.05, "bader_charges_e": {"C1": -0.72, "H2": 0.04, "H3": 0.03, "H4": 0.01, "Si5": 1.73, "H6": -0.51, "H7": -0.65}, "work_function_eV": {"the_layer_alone": 4.17, "with_it": 4.13}, "wavenumbers_cm-1": "137 176 192 249 306 318 442 610 674 709 759 883 1158 1233 1395 1408 1523 2237 2940 3004 3059", "to_the_nearest_spectators_Å": ["H7–H(l) 1.97", "H6–H(l) 2.18", "H7–H(l) 2.58"], "structure_Å": "C1 0.00 0.00 3.52; H2 -0.66 0.87 3.60; H3 -0.55 -0.90 3.83; H4 0.84 0.13 4.22; Si5 0.62 -0.39 1.79; H6 1.56 0.91 1.29; H7 1.61 -1.49 1.92; Co(s) 1.38 0.71 -0.30; Si(s) -0.65 -0.62 -0.08; H(l) 2.63 -3.18 1.94; H(l) 3.50 1.45 2.14; H(l) 4.18 -1.51 2.06"}, "notes_on_the_results": {"doubts": ["SiH2CH3*, with the layer, moves an atom of the slab by about 0.88 Å, so it doesn't simply lie on the face as that was cut."]}, "run_times": ["a search for a fragment's layers with the learned potential PET-MAD (196 atoms): 9,457 s on 16 vCPUs (AMD EPYC).", "anneals by molecular dynamics, and relaxations with a learned potential, and not DFT (164 atoms): 122 s on one shared H100.", "relaxations with a learned potential, and not DFT, 2 runs (164 to 171 atoms): 2 to 3 s each on one shared H100.", "rev-vdW-DF2 relaxation of a slab in our DFT code, 9 runs (164 to 171 atoms): 151 to 236 s each on 16 vCPUs (AMD EPYC).", "rev-vdW-DF2 single point on a slab in our DFT code, with a search for lower electronic states, 3 runs (164 to 171 atoms): 62 to 554 s each on 16 vCPUs (AMD EPYC).", "a search for a fragment's poses with the learned potential PET-MAD (115 atoms): 251 s on 16 vCPUs (AMD EPYC).", "a search for a fragment's poses among spectators with the learned potential PET-MAD (171 atoms): 4,864 s on 16 vCPUs (Intel Xeon).", "r²SCAN+rVV10 single point on a slab in our DFT code, with a search for lower electronic states, 2 runs (164 to 171 atoms): 289 to 312 s each on 16 vCPUs (AMD EPYC, Intel Xeon).", "optB88-vdW single point on a slab in our DFT code, with a search for lower electronic states, 2 runs (164 to 171 atoms): 96 to 105 s each on 16 vCPUs (AMD EPYC, Intel Xeon).", "RPBE single point on a slab in our DFT code, with a search for lower electronic states, 2 runs (164 to 171 atoms): 61 to 72 s each on 16 vCPUs (AMD EPYC).", "rev-vdW-DF2 force constants of an adsorbate by finite differences in our DFT code, 2 runs (171 atoms): 589 to 803 s each on 16 vCPUs (AMD EPYC, Intel Xeon)."]}